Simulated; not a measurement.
{"formula": "CsKMnI4", "space_group": "P2_1/m", "property": "effective masses", "method": {"name": "r²SCAN+U+rVV10 without spin–orbit coupling or phonons, as the bare bands' conductivity masses, averaged over each edge's carriers at 300 K", "program": "The DFT code and BoltzTraP2 26.3.1"}, "notes": ["A carrier's mass is the harmonic mean over directions.", "The distance to the next band is the least at one k-point, among the states within 0.1 eV of the edge.", "The masses are averaged over magnetic domains.", "Spin–orbit coupling on its heavy atoms can change the masses markedly.", "The moments are held in their order, which a real crystal may have lost at 300 K. Another order, even of nearly the same energy, can halve or double a heavy mass.", "These masses can depend strongly on the U, and with the same U two codes differed by a quarter in one of our tests. Real carriers in such a crystal may hop as small polarons, which are left out.", "The remaining notes are on the crystal's structure and ground state.", "In our tests on five chlorides and bromides, the gap in r²SCAN with a U was up to 1.5 eV too narrow.", "With spin–orbit coupling a gap in r²SCAN+U+rVV10 is usually too narrow, so it needn't be nearer the real one than the gap without.", "r²SCAN+U+rVV10 can choose the wrong magnetic order, or give one to a crystal that really has none."], "caution": "Some of these results are doubtful; see the notes after them.", "structure": {"cell": {"a": 7.731, "b": 8.147, "c": 10.423, "beta": 109.5}, "sites": [["Cs", "2e", 0.2424, 0.25, 0.4327], ["K", "2e", 0.2784, 0.25, 0.9488], ["Mn", "2e", 0.7095, 0.25, 0.809], ["I", "2e", 0.8989, 0.25, 0.6325], ["I", "2e", 0.9136, 0.25, 0.075], ["I", "4f", 0.4756, 0.5087, 0.7577]], "relaxed_in": "r²SCAN+U+rVV10 (U = 1.7 eV on Mn)", "starting_structure": "a calculated one from the Alexandria database"}, "values": {"electron_mass_mₑ": 19, "electron_masses_by_direction_mₑ": {"at 7° from [10−1]": 13, "along b": 24, "at 22° from the normal to the bc plane": 27}, "electron_density_of_states_mass_mₑ": 11, "effective_density_of_conduction_states_at_300_K_per_cm3": 9.2e+20, "distance_to_the_next_conduction_band_of_its_spin_eV": 0.0, "hole_mass_mₑ": 1.7, "hole_masses_by_direction_mₑ": {"along b": 0.64, "normal to the bc plane": 6.7, "along c": 12}, "hole_density_of_states_mass_mₑ": 2.7, "effective_density_of_valence_states_at_300_K_per_cm3": 1.1e+20, "distance_to_the_next_valence_band_of_its_spin_eV": 0.01}, "ground_state": {"method": "r²SCAN+U+rVV10", "program": "dft", "energy_above_hull_meV_per_atom": 20, "magnetic_order": "antiferromagnetic"}, "notes_on_the_results": {"notes": ["HSE06 puts a band edge in another valley, so the masses may differ from these.", "The magnetic cell is twice as large as the crystal's primitive cell. That folds the bands, so the next band can be the same one, brought from another wavevector.", "The remaining notes are on the crystal's structure and ground state.", "The ground state's band edges weren't searched for again with spin–orbit coupling, so its gap with that may be too wide."], "on_the_method": {"known_error": "We have no test on magnets or on bands as narrow as its electrons', whose masses depend strongly on the functional and the U, and whose real carriers often hop as small polarons."}}, "run_times": {"this_property": ["r²SCAN+U+rVV10 single point with band energies, 9 runs (28 atoms, 36 k-points, spin-polarised): from 19 s (bands at 1 k-point) to 7.1 min (bands at 270 k-points) on 16 vCPUs, summing to 32 min.", "BoltzTraP2, band interpolation and Boltzmann transport (28 atoms, 36 bands, 484 irreducible k-points): 28 s on 4 vCPUs (AMD EPYC).", "Together these used 8.6 vCPU-hours."]}}